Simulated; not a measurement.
{"formula": "NpIr5P2", "space_group": "Immm", "property": "Bader charges", "method": {"name": "r²SCAN, with Bader's analysis of the density", "program": "our DFT code", "known_error": "In our tests on over 100 crystals, our DFT code's and VASP's mean charges of an element differed by 0.01 e in the median, and by about 0.3 e at most, in perchlorates, where our DFT code's match a calculation with all the electrons."}, "notes": ["Sites are numbered by element in the order of the structure's list, and are given only where an element's atoms differ by 0.05 e or more.", "A Bader charge is not an oxidation state: in a salt it's usually smaller, and in an alloy it also counts how the atoms share the space.", "Our own script averages the atoms' charges, and gives any maximum of the density on a bond between two like atoms of a non-metal or metalloid to those atoms.", "Electrons between the atoms, as in an electride, count as an atom's unless the density has a maximum there.", "The values leave out spin–orbit coupling.", "The remaining notes are on the crystal's structure and ground state.", "A partly filled 5f shell has several states in r²SCAN, and a calculation can end in one that is up to 0.1 eV per atom above the lowest, with another gap and another ranking of the magnetic orders. In our tests, r²SCAN's volumes for metals with moments on uranium, plutonium or americium ran from 6% too small to 15% too large.", "The ground state's moments on neptunium are the spins alone, without the orbital moments that spin–orbit coupling brings. The real moments on neptunium, and their order, may be quite different, and in many such metals they vanish.", "DFT can miss strong correlation in the 5f bands of neptunium, so the real states at the Fermi level may be quite different.", "r²SCAN can give a metal moments that are too large, or that the real one lacks, and can choose the wrong order."], "values": {"mean_charges_e": {"Np": 1.75, "Ir": -0.39, "P": 0.09}, "charges_of_unlike_sites_e": {"Ir1": -0.32, "Ir2": -0.4}, "mean_basin_volumes_Å3": {"Np": 18.2, "Ir": 16.5, "P": 11.4}}, "structure": {"cell": {"a": 3.921, "b": 6.801, "c": 9.288}, "sites": [["Np", "2a", 0, 0, 0], ["Ir", "2d", 0.5, 0, 0.5], ["Ir", "8l", 0, 0.2071, 0.3552], ["P", "4j", 0.5, 0, 0.252]], "relaxed_in": "r²SCAN", "starting_structure": "a calculated one from the Alexandria database"}, "ground_state": {"method": "r²SCAN", "program": "our DFT code", "energy_above_hull_meV_per_atom": 0, "magnetic_order": "antiferromagnetic"}, "run_times": {"this_property": ["Our DFT code, r²SCAN single point with Bader charges (16 atoms, 360 k-points, spin-polarised): 2.4 min on 16 vCPUs (Intel Xeon)."]}}